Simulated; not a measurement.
{"step": "Si–Si + H₂O → Si–OH + H–Si", "site": "a vacancy of O", "place": "1.8 Å into the amorphous SiO₂ from interface 1, amorphous InGaZnO₄ under amorphous SiO₂", "stack": "amorphous SiO₂ on amorphous InGaZnO₄ (model 2)", "series": ["the reactions of one O vacancy (at O204, a vacancy of O) in a stack of amorphous SiO₂ on amorphous InGaZnO₄ (model 2), by the reagent", "the step Si–Si + H₂O → Si–OH + H–Si, at the O vacancy of amorphous SiO₂ in a stack of amorphous SiO₂ on amorphous InGaZnO₄ (model 2), by its depth at interface 1, amorphous InGaZnO₄ under amorphous SiO₂"], "model": "The clean cell has 245 atoms and is 11.0 × 11.0 Å in the plane. It repeats 14 Å of amorphous InGaZnO₄ and 13 Å of amorphous SiO₂, with no vacuum. The periodic stack has 14 Å of amorphous InGaZnO₄ and 13 Å of amorphous SiO₂, with two abrupt interfaces and no hydrogen. Both glasses were melted and quenched together, with walls to keep their cations from mixing, on the learned potential NEP89, and then annealed on the learned potential PET-MAD, while a restraint kept the layers from polarising along the normal. This one was chosen from 8 that r²SCAN relaxed, by their energies, gaps, built-in fields and odd coordinations. r²SCAN aged it by keeping whichever of 280 local disturbances lowered it, and relaxed its atoms and its period at a fixed area. It is one model of many possible local structures.", "method": "Plane-wave PAW DFT in our DFT code, with waves that fade out about a cutoff of 510 eV and end at 561, the one k-point (¼, ¼, ¼) and 0.01 eV of Gaussian smearing. A model of springs sketched routes for this step, with its possible partners and the sides from which they meet. PET-MAD and another learned potential followed those, and proposed 8 routes. The meta-GGA r²SCAN took a single point at each one's top, and relaxed the ends of each, with all atoms free in a fixed lattice. It ran a climbing-image nudged elastic band of five inner images on 3 of them, and the one with about the lowest top is given, with a preference for the named bonds and for low ends. The screened hybrid HSE06 then relaxed that route's ends and band again. The values in the double range-separated hybrid HISS are single points on HSE06's structures. The values in r²SCAN+rVV10 and the GGA RPBE are single points on r²SCAN's structures. The periodic images of each stage's fitted dipole are removed by this study's own model of layered dielectrics. Every functional's start, top and end were solved with a search for lower electronic states. This is one step at one site of one model, and another mechanism can be lower. The energies have no vibrations, tunnelling or temperature.", "known_errors": "Against 10 measured activation energies of H₂'s reaction with dangling bonds and of the H's loss, with zero-point terms, HSE06 was 0.35 eV off on average (16% of their size). That missed our marks, but beat predicting no change between like cases. The others' mean misses were: HISS 0.36 eV (17%), r²SCAN 0.39 eV (18%). At the Si and Ge of a channel, its barriers counted from H₂ in the gas were on average 0.33 eV too low (21%), and its energies to free an H atom 0.48 eV too high (18%). Some of the measured barriers count from H₂ dissolved in the oxide, which could move that first error by 0.1 eV (6%) either way. Those are all in Si, SiGe, SiC or SiO₂, and no other material's, passivant's or step's energy was checked. In 162 cases drawn at random, a wider search from another seed found a top over 0.1 eV lower in r²SCAN for 11, by up to 1.05 eV (65% of its barrier). In 124 cases, VASP's r²SCAN barrier on the same structures differed by 0.01 eV on average (0.9%). A site alone was relaxed once from the clean stack's structure, with no search for lower forms. ", "notes": ["In HSE06 and r²SCAN the step between the relaxed ends differs from its name, as Si164–O246 is bonded at both ends.", "In HSE06 and r²SCAN an atom over 5 Å away moves by over 0.4 Å between the ends, so the energies may include a change in the stack itself.", "In HSE06 the path passes a well of at least 0.34 eV, so it is more than one step, and only one of its tops was climbed.", "In r²SCAN the path passes a well of at least 0.51 eV, so it is more than one step, and only one of its tops was climbed."], "conventions": "The reaction energy is the end's less the start's. Each is this route's own local minimum, with the reactants or the products side by side, and their lowest form can lie well under it. Atoms keep their numbers in the clean stack, but for added ones and the site's own H, which follow those, and z runs across the layers. Each near atom is given in one periodic image, so a bond may cross the cell's edge. An IAO charge is an atom's charge in our DFT code's intrinsic atomic orbitals.", "bonds_in_HSE06": {"broken": ["Si157–Si164", "O246–H248"], "formed": ["Si157–H248"]}, "barrier_eV": {"HSE06": 0.49, "HISS": 0.55, "r²SCAN": 0.4, "r²SCAN+rVV10": 0.38, "RPBE": 0.57}, "reverse_barrier_eV": {"HSE06": 2.67, "HISS": 3.11, "r²SCAN": 2.67, "r²SCAN+rVV10": 2.66, "RPBE": 1.97}, "reaction_energy_eV": {"HSE06": -2.18, "HISS": -2.56, "r²SCAN": -2.27, "r²SCAN+rVV10": -2.28, "RPBE": -1.4}, "eV over the neutral site alone and H₂O in the gas": {"start": {"HSE06": -0.28, "HISS": -0.34, "r²SCAN": -0.5, "r²SCAN+rVV10": -0.72, "RPBE": 0.21}, "top": {"HSE06": 0.22, "HISS": 0.2, "r²SCAN": -0.1, "r²SCAN+rVV10": -0.34, "RPBE": 0.77}, "end": {"HSE06": -2.46, "HISS": -2.9, "r²SCAN": -2.77, "r²SCAN+rVV10": -3.0, "RPBE": -1.2}}, "agreement_of_the_functionals": {"spread_of_the_barrier": "0.19 eV, or 39% of HSE06's barrier", "all_give_the_reaction_energy_one_sign": true}, "paths": {"HSE06": {"distance_along_it_angstrom": [0.0, 2.86, 6.65, 10.78, 15.09, 19.67, 23.78], "uncorrected_energy_eV": [0.0, 0.5, -1.04, -1.5, -1.16, -1.56, -2.18], "lengths_angstrom": {"Si157–Si164": [2.5, 3.04, 4.5, 4.48, 3.25, 3.22, 3.75], "Si157–H248": [2.98, 3.19, 3.14, 2.21, 2.27, 2.71, 1.44], "Si164–O246": [2.08, 1.68, 1.63, 1.63, 1.75, 1.73, 1.62], "O246–H248": [0.98, 1.64, 2.44, 1.91, 2.72, 2.55, 2.34]}}, "r²SCAN": {"distance_along_it_angstrom": [0.0, 2.64, 6.87, 11.02, 15.74, 20.34, 24.16], "uncorrected_energy_eV": [0.0, 0.4, -1.34, -1.84, -1.33, -1.77, -2.27], "lengths_angstrom": {"Si157–Si164": [2.51, 2.84, 4.54, 4.5, 3.26, 3.22, 3.76], "Si157–H248": [2.99, 3.19, 2.72, 2.28, 2.23, 2.73, 1.44], "Si164–O246": [2.1, 1.7, 1.63, 1.63, 1.77, 1.73, 1.62], "O246–H248": [0.99, 1.54, 2.7, 2.34, 2.54, 2.56, 2.36]}}}, "hydrogen's_vibrations_in_r²SCAN": {"moving_atoms_with_all_others_held": ["H248"], "harmonic_modes_per_cm": {"start": [678, 1294, 3235], "top": [874, 1289, 2424], "end": [820, 897, 2441]}, "note": "The top's unstable mode needs atoms that are held here, so it isn't among these, and the top's zero-point term keeps a mode too many.", "zero_point_energy_to_add_eV": {"barrier": {"H": -0.038, "D": -0.027}, "reverse_barrier": {"H": 0.027, "D": 0.019}, "reaction_energy": {"H": -0.065, "D": -0.046}}}, "rates": {"about": "Estimates as (kT/h) exp(−barrier/kT), with any zero-point term above, and with no entropy or tunnelling. They are for atoms that already lie as at that end, so the supply of a reactant isn't in them. A barrier under 0.15 eV has none, nor has a path with no top between its ends, or an end that is held or that lies over a dip. The isotope ratio is from the harmonic partition functions of the modes above. An error of 0.1 eV is a factor of 18 at 125 °C, and of 6 at 400 °C.", "forward at 125 °C": {"log10_per_second": {"HSE06": 7.2, "HISS": 6.4, "r²SCAN": 8.3, "r²SCAN+rVV10": 8.6, "RPBE": 6.2}, "spread_in_decades": 2.4, "rate_over_that_with_D_for_every_moving_H": 1.4}, "forward at 400 °C": {"log10_per_second": {"HSE06": 9.8, "HISS": 9.3, "r²SCAN": 10.4, "r²SCAN+rVV10": 10.6, "RPBE": 9.2}, "spread_in_decades": 1.4, "rate_over_that_with_D_for_every_moving_H": 1.2}, "reverse at 125 °C": {"log10_per_second": {"HSE06": -21.2, "HISS": -26.8, "r²SCAN": -21.2, "r²SCAN+rVV10": -21.1, "RPBE": -12.4}, "spread_in_decades": 14.4, "rate_over_that_with_D_for_every_moving_H": 0.8}, "reverse at 400 °C": {"log10_per_second": {"HSE06": -7.0, "HISS": -10.3, "r²SCAN": -7.0, "r²SCAN+rVV10": -7.0, "RPBE": -1.8}, "spread_in_decades": 8.5, "rate_over_that_with_D_for_every_moving_H": 0.9}}, "electrons_in_HSE06": {"gap of amorphous InGaZnO₄, eV": 2.62, "start": {"iao_charges": {"O246": -0.7, "H247": 0.4, "H248": 0.4, "Si164": 1.4, "Si157": 1.28}, "localised orbitals over the valence edge of amorphous InGaZnO₄": [{"eV": 0.78, "spin": "both", "filling": 1.0, "largest_shares": {"Si157": 0.26, "Si164": 0.21, "O210": 0.13, "O177": 0.08}}]}, "top": {"iao_charges": {"O246": -0.82, "H247": 0.39, "H248": 0.41, "Si164": 1.75, "Si157": 1.01}, "localised orbitals over the valence edge of amorphous InGaZnO₄": [{"eV": 2.8, "spin": "both", "filling": 1.0, "largest_shares": {"Si157": 0.43, "O233": 0.08, "O210": 0.07, "O177": 0.07}}]}, "end": {"iao_charges": {"O246": -0.86, "H247": 0.41, "H248": -0.16, "Si164": 1.84, "Si157": 1.48}}}, "ends_in_HSE06": {"start": [{"atom": "O246", "bonds_angstrom": {"H247": 0.971, "H248": 0.983, "Si164": 2.076}, "bond_angles_degrees": [104.0, 117.2, 124.5]}, {"atom": "H247", "bonds_angstrom": {"O246": 0.971}}, {"atom": "H248", "bonds_angstrom": {"O246": 0.983}}, {"atom": "Si164", "bonds_angstrom": {"O237": 1.648, "O210": 1.653, "O95": 1.686, "O246": 2.076, "Si157": 2.5}}, {"atom": "Si157", "bonds_angstrom": {"O177": 1.646, "O186": 1.663, "O233": 1.68, "Si164": 2.5}, "bond_angles_degrees": [95.0, 101.8, 102.7, 109.6, 120.4, 124.7]}], "end": [{"atom": "O246", "bonds_angstrom": {"H247": 0.961, "Si164": 1.616}, "bond_angles_degrees": [119.8]}, {"atom": "H247", "bonds_angstrom": {"O246": 0.961}}, {"atom": "H248", "bonds_angstrom": {"Si157": 1.441}}, {"atom": "Si164", "bonds_angstrom": {"O95": 1.605, "O210": 1.61, "O246": 1.616, "O237": 1.617}, "bond_angles_degrees": [107.9, 108.6, 108.8, 109.4, 109.6, 112.5]}, {"atom": "Si157", "bonds_angstrom": {"H248": 1.441, "O177": 1.629, "O186": 1.636, "O233": 1.65}, "bond_angles_degrees": [107.3, 107.7, 108.3, 109.7, 110.4, 113.3]}]}, "near_atoms_in_HSE06_angstrom": {"start": {"H248": [-0.54, 0.12, 0.44], "O134": [0.75, -0.76, -0.39], "O246": [-1.21, 0.48, 1.06], "H247": [-0.79, 0.4, 1.94], "Si168": [2.3, -0.85, -0.02], "In36": [0.06, -1.14, -2.26], "O233": [-1.52, 0.27, -2.38], "Si157": [-2.73, 0.91, -1.41], "Si164": [-2.35, 2.17, 0.71], "O116": [0.55, -0.15, 3.11], "Si143": [1.2, -1.57, 2.65], "O140": [-0.08, -2.53, 2.26], "O177": [-3.57, -0.32, -0.7], "O95": [-1.34, 2.86, 1.87], "O210": [-2.84, 3.61, 0.06], "O237": [-3.58, 1.64, 1.66], "Si156": [-3.91, -1.49, 0.35], "O102": [-3.97, -0.97, 1.87], "Zn56": [-1.32, 1.41, -4.16], "Si171": [0.39, 0.7, 4.5], "O76": [-1.12, 3.08, -3.29], "O186": [-3.81, 1.47, -2.54], "O220": [-0.74, 1.83, 4.22], "Si160": [-4.47, 0.49, 2.34], "Si152": [-1.05, 3.23, 3.41], "Si174": [-3.6, 4.7, -0.81], "O79": [-3.75, 4.41, -2.39], "Zn44": [-4.93, 0.12, -3.43]}, "top, those over 0.1 Å from the start": {"H248": [0.0, 0.0, 0.0], "O134": [0.64, -0.63, -0.46], "O246": [-0.91, 1.02, 0.91], "H247": [-0.46, 0.93, 1.76], "Si168": [2.22, -0.77, -0.02], "In36": [0.14, -1.28, -2.47], "O233": [-1.59, -0.07, -2.7], "Si157": [-2.72, 0.61, -1.55], "Si164": [-2.19, 2.1, 1.04], "O116": [0.54, -0.04, 3.17], "Si143": [1.11, -1.49, 2.69], "O140": [-0.19, -2.43, 2.32], "O177": [-3.53, -0.74, -0.92], "O95": [-1.59, 3.04, 2.25], "O210": [-2.59, 3.2, -0.06], "O237": [-3.53, 1.49, 1.7], "Si156": [-4.1, -1.68, 0.26], "O102": [-4.05, -1.06, 1.76], "Si171": [0.44, 0.77, 4.59], "O76": [-1.04, 3.05, -3.39], "O186": [-3.86, 1.23, -2.65], "O220": [-0.68, 1.92, 4.44], "Si160": [-4.5, 0.37, 2.31], "Si152": [-1.03, 3.35, 3.71], "Si174": [-3.45, 4.35, -0.77], "O79": [-3.65, 4.21, -2.37], "Zn44": [-5.06, -0.03, -3.47]}, "end, those over 0.1 Å from the start": {"H248": [-2.03, 1.79, -1.23], "O134": [0.76, -0.92, -0.5], "O246": [-1.24, 1.46, 0.95], "H247": [-0.8, 0.94, 1.63], "In36": [0.14, -1.27, -2.36], "O233": [-1.56, -0.06, -2.84], "Si157": [-2.68, 0.68, -1.89], "Si164": [-2.4, 2.51, 1.37], "O116": [0.52, -0.02, 3.14], "Si143": [1.13, -1.45, 2.67], "O140": [-0.16, -2.42, 2.34], "O177": [-3.35, -0.32, -0.79], "O95": [-1.88, 3.42, 2.59], "O210": [-2.73, 3.47, 0.12], "O237": [-3.76, 1.78, 1.85], "Si156": [-3.81, -1.46, 0.25], "O102": [-3.84, -0.87, 1.76], "Zn56": [-1.24, 1.34, -4.35], "Si171": [0.45, 0.8, 4.55], "O76": [-1.03, 2.97, -3.42], "O186": [-3.86, 1.24, -2.87], "O220": [-0.68, 1.96, 4.44], "Si152": [-0.98, 3.48, 3.92], "Si174": [-3.52, 4.54, -0.79], "O79": [-3.64, 4.18, -2.36], "Zn44": [-5.12, -0.02, -3.63]}}, "other_routes_in_r²SCAN": ["Its top lies 0.36 eV over the given one's, and in it Si164–O246 also breaks.", "Its top lies 0.60 eV over the given one's, and in it Si164–O246 also breaks."], "run_times": ["r²SCAN relaxation in our DFT code (245 atoms): 64 s on 16 vCPUs (AMD EPYC).", "r²SCAN single point with a search for lower states in our DFT code, 5 runs (244 to 247 atoms): 119 to 405 s each on 16 vCPUs (AMD EPYC).", "sketches of the reaction's routes from a model of springs: 5 s on 2 vCPUs (AMD EPYC).", "searches for saddles and their ends with a learned potential, and not DFT (247 atoms): 108 s on one shared H100.", "r²SCAN single point in our DFT code, 8 runs (247 atoms): 44 to 193 s each on 16 vCPUs (AMD EPYC, Intel Xeon).", "r²SCAN relaxation of a reaction's end in our DFT code, 17 runs (244 to 247 atoms): 117 to 324 s each on 16 vCPUs (AMD EPYC, Intel Xeon).", "search of the reaction's routes with the learned potential PET-MAD (247 atoms): 1,681 s on 16 vCPUs (AMD EPYC).", "r²SCAN elastic band in our DFT code, 3 runs (247 atoms): 3,603 to 8,068 s each on 16 vCPUs (AMD EPYC).", "HSE06 relaxation in our DFT code (245 atoms): 499 s on 16 vCPUs (AMD EPYC).", "HSE06 single point with a search for lower states in our DFT code, 5 runs (244 to 247 atoms): 36 to 48 s each on one H200.", "HSE06 relaxation of a reaction's end in our DFT code, 3 runs (244 to 247 atoms): 14 to 24 s each on one H200.", "HSE06 elastic band in our DFT code (247 atoms): 380 s on one H200.", "HISS single point with a search for lower states in our DFT code, 5 runs (244 to 247 atoms): 57 to 68 s each on one H200.", "RPBE single point with a search for lower states in our DFT code, 5 runs (244 to 247 atoms): 85 to 262 s each on 16 vCPUs (AMD EPYC).", "r²SCAN+rVV10 single point with a search for lower states in our DFT code, 5 runs (244 to 247 atoms): 113 to 347 s each on 16 vCPUs (AMD EPYC).", "r²SCAN displacements of hydrogen in our DFT code, 3 runs (247 atoms): 184 to 244 s each on 16 vCPUs (AMD EPYC)."]}